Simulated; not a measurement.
{"formula": "CaMg4Rh", "space_group": "Pmma", "property": "orbital make-up of the electronic states", "method": {"name": "r²SCAN, with Löwdin's projections of the states", "program": "our DFT code", "known_error": "In our tests on 61 crystals, our DFT code and VASP agreed within 0.05 eV on a centre and 1 point on a share nine times in ten, but another choice of orbitals often changes a share by 10 to 60% of itself, and typically moves a centre by 0.1 eV, or by 0.3 for an early metal's d and 0.7 for a metal's p."}, "notes": ["Our DFT code projects the states on free atoms' orbitals, made orthogonal by Löwdin's method, and our own script averages over energy, so counts and shares are approximate.", "A shell's centre is the mean energy of the middle 80% of its filled states, over all its element's atoms, and its marks are the means around their 10% and 90% points. Its count includes its share of the bonds, so a formally empty shell has one too.", "Energies are from the Fermi level, and states are counted down to −12 eV. A shell may have gaps between its marks, so its centre is a mean and needn't be a level. Weight in a distant band can pull a mark far out, and the centre too.", "Densities of states are of both spins, and are converged to about 5%, except beside narrow peaks and in dips. Those at the Fermi level are averaged over about 0.1 eV, so beside a steep edge they take in its tail.", "The empty d shell of Ca is projected on for the shares, and not for the counts.", "The d shell of Ca is wide enough to take in part of the neighbours' states, so its weight at the Fermi level can be too high."], "caution": "Some of these results are doubtful; see the notes after them.", "values": {"filled_shells": {"Rh 4d": {"electrons_per_atom": 9.1, "centre_eV": -2.14, "lower_mark_eV": -3.0, "upper_mark_eV": -1.2}}, "states_at_the_fermi_level_per_eV_per_atom": 0.54, "mean_states_per_eV_per_atom_in_ranges_from_the_fermi_level": {"−1.5 to 0 eV": 0.52, "−0.3 to 0 eV": 0.51, "0 to 0.3 eV": 0.52, "0 to 1.5 eV": 0.47}, "shares_at_the_fermi_level_percent": {"Ca 3d": 20, "Rh 4d": 14, "the rest": 67}, "states_at_the_fermi_level_per_eV_per_atom_of_its_element": {"Ca 3d": 0.63, "Rh 4d": 0.45}}, "structure": {"cell": {"a": 8.676, "b": 4.233, "c": 7.518}, "sites": [["Ca", "2e", 0.25, 0, 0.4074], ["Mg", "2a", 0, 0, 0], ["Mg", "2f", 0.25, 0.5, 0.0379], ["Mg", "4j", 0.0707, 0.5, 0.7005], ["Rh", "2e", 0.25, 0, 0.8023]], "relaxed_in": "r²SCAN", "starting_structure": "a calculated one from the Alexandria database"}, "ground_state": {"method": "r²SCAN", "program": "our DFT code", "energy_above_hull_meV_per_atom": 16, "magnetic_order": "none"}, "notes_on_the_results": {"notes": ["Within 1.5 eV of the Fermi level the density of states, per eV and atom and averaged over about 0.1 eV, is highest (0.79) at −1.40 eV. Within 1.5 eV of the Fermi level it is lowest (0.29) at the upper end of that range.", "The rest of the states lies in shells that aren't named, such as most elements' outer s, or in no orbital, as between the atoms. At the Fermi level it is so large that the named shells are a poor description. Most metals' empty p shells aren't projected on, so their neighbours' counts and shares take in part of that weight."]}, "run_times": {"this_property": ["Our DFT code, r²SCAN single point with density of states, 2 runs (12 atoms, 180 k-points, 1,152-point k-mesh for the density of states): 26 to 31 s each on 16 vCPUs (AMD EPYC).", "Of these, the runs added for the analysis of the shells (methods run: r²SCAN) used 8.3 vCPU-minutes.", "Of these, the runs added for the analysis of the Fermi level (methods run: r²SCAN) used 6.9 vCPU-minutes.", "A calculation may also rest on runs that weren't added for it."]}}